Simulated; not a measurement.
{"formula": "Ta5Fe3", "space_group": "P6_3/mcm", "property": "electric field gradients and quadrupole couplings", "method": {"name": "r²SCAN", "program": "dft", "known_error": "In our tests on 74 crystals, none a known magnet or with a U, 83 quadrupole couplings lay typically 10% from the measured ones, but small ones can be far off, and in four salts with nearly degenerate d orbitals Fe's Mössbauer splittings were mostly 1.6 to 3 times too large."}, "notes": ["The gradients are for atoms at rest. Vzz is the tensor's principal value of largest size. A coupling is the size of eQVzz/h, for the isotope's tabulated quadrupole moment Q (Stone, IAEA, INDC(NDS)-0833, 2021). A site's number counts its element's sites in the structure's order.", "Spin–orbit coupling is left out, which can move the gradients at and beside Ta. In our tests it moved some heavy elements' by next to nothing, and Bi's in Bi₂Se₃ by over half.", "The remaining notes are on the crystal's structure and ground state.", "r²SCAN puts the magnetic metals Cr, Fe and Co too low in energy beside many of their compounds, so one that has been made can seem unstable, most of all where that element is among its competing phases.", "r²SCAN can give a metal moments that are too large, or that the real one lacks, and can choose the wrong order."], "caution": "Some of these results are doubtful; see the notes after them.", "structure": {"cell": {"a": 7.438, "c": 5.156}, "sites": [["Ta", "4d", "1/3", "2/3", 0], ["Ta", "6g", 0.2412, 0, 0.25], ["Fe", "6g", 0.5984, 0, 0.25]], "relaxed_in": "r²SCAN", "starting_structure": "a calculated one from the Alexandria database"}, "values": {"sites": {"Ta1": {"Vzz_1e21_V_per_m2": 21.2, "asymmetry": 0.16, "Vzz_axis": "along c (towards a neighbouring Ta)", "isotope": "181Ta", "quadrupole_coupling_size_MHz": 1628, "highest_NQR_line_MHz": 348}, "Ta2": {"Vzz_1e21_V_per_m2": -12.3, "asymmetry": 0.04, "Vzz_axis": "at right angles to c (towards a neighbouring Fe)", "isotope": "181Ta", "quadrupole_coupling_size_MHz": 942, "highest_NQR_line_MHz": 202}, "Fe": {"Vzz_1e21_V_per_m2": 1.86, "asymmetry": 0.38}}}, "ground_state": {"method": "r²SCAN", "program": "dft", "energy_above_hull_meV_per_atom": 165, "magnetic_order": "ferrimagnetic"}, "notes_on_the_results": {"notes": ["By Löwdin's projections, Ta1's d orbitals hold 4.30 electrons, and dxy + dx²−y² − (dxz + dyz)/2 − dz² is −0.20, with z along the axis of Vzz; Ta2's d orbitals hold 4.05 electrons, and dxy + dx²−y² − (dxz + dyz)/2 − dz² is −0.06, with z along the axis of Vzz. These counts move charge from anions to cations, so they compare only between sites with like neighbours, and to about 0.03 electron. A positive imbalance makes Vzz more positive, but uneven p orbitals, which aren't counted, often outweigh it.", "At Fe, a coarser mesh of k-points may change the gradient by up to a quarter, or by 0.04 × 10²¹ V/m² where it is small.", "The gradients are those of the magnetic state, whose order, uneven filling of the orbitals or slight distortion can give a site a gradient or an asymmetry that the structure's symmetry forbids. Where it makes a site's atoms differ, the largest is given. Vzz runs from +1.79 to +1.86 at Fe. An NQR line leaves out the hyperfine field of that order, which would split it.", "The remaining notes are on the crystal's structure and ground state.", "In its magnetic order, a distortion strains the crystal by up to 0.4% and shifts atoms by up to 0.02 Å, which is averaged out in the structure that is given."]}, "run_times": {"this_property": ["r²SCAN single point with electric field gradients, 2 runs (16 atoms, spin-polarised): 94 s (360 k-points) and 3.3 min (864 k-points) on 16 vCPUs (Intel Xeon).", "r²SCAN single point (16 atoms, 480 k-points, spin-polarised): 2.1 min on 16 vCPUs (Intel Xeon).", "Together these used 1.9 vCPU-hours."]}}